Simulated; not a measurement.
{"formula": "Ra6PuO8", "space_group": "Fm-3m", "property": "magnetic ground state among collinear orders", "method": {"name": "r²SCAN+U (U = 1 eV on Pu)", "program": "dft", "known_error": "Our tests don't give its error for the magnetic order of a compound of Np or Pu, and it can choose the wrong order, or give one to a crystal that really has none."}, "notes": ["The moments are spins alone, and a site's is that within a sphere whose radius is about 0.4 of its atom's shortest bond.", "The values with spin–orbit coupling rest on a further run, with no atom moved and the spins started along c. All the others leave it out. A small change in an actinide's spin doesn't show that the coupling matters little.", "Nearly all the compounds of Ra from which the hull is built are copies of like elements' compounds, so a missing competing phase is likelier than usual.", "The moments on plutonium are the spins alone, without the orbital moment, which opposes the spin and is usually as large or larger. The real moments on plutonium, and their order, may be quite different, or they may vanish.", "With spin–orbit coupling a gap in r²SCAN+U is usually too narrow, so it needn't be nearer the real one than the gap without."], "caution": "Some of these results are doubtful; see the notes after them.", "structure": {"cell": {"a": 11.212}, "sites": [["Ra", "24d", 0, 0.25, 0.25], ["Pu", "4a", 0, 0, 0], ["O", "8c", 0.25, 0.25, 0.25], ["O", "24e", 0.2035, 0, 0]], "relaxed_in": "r²SCAN+U (U = 1 eV on Pu)", "starting_structure": "a guess, made by putting other elements into another crystal's structure, with its cell estimated from like compounds, by learned potentials and a fit to DFT's volumes"}, "values": {"magnetic_order": "ferromagnetic", "kind_of_order_is_decided_in_this_method": false, "net_moment_μB_per_formula_unit": 4.0, "magnetisation_T": 0.13, "site_moments_μB": {"Pu": 3.6}, "with_spin_orbit": {"sizes_of_spin_moments_μB": {"Pu": 3.42}, "net_spin_moment_μB_per_formula_unit": 3.84}, "without_it_on_the_same_k_points": {"sizes_of_spin_moments_μB": {"Pu": 3.6}, "net_spin_moment_μB_per_formula_unit": 4.0}, "list_of_orders": [{"order": "parallel spins", "energy_meV_per_magnetic_atom": 0}, {"order": "spins opposed in half of the Pu–Pu pairs at 7.93 Å", "energy_meV_per_magnetic_atom": 0.1}, {"order": "spins opposed in 2/3 of the Pu–Pu pairs at 7.93 Å", "energy_meV_per_magnetic_atom": 0.2}]}, "ground_state": {"method": "r²SCAN+U", "program": "dft", "energy_above_hull_meV_per_atom": 35}, "notes_on_the_results": {"notes": ["By their coarse meshes of k-points, the list's energies can be several meV off.", "The magnetic order is undecided, since the lowest states are too close to rank with confidence. One of them has opposed spins and no net moment, and the values are for another. The spins lie 7.9 Å or more apart and hardly couple, so they would be paramagnetic at all but the lowest temperatures.", "This is the lowest state found from three collinear starts. The list's distances and energies, per Pu, are from rougher runs with fewer k-points, on the structure relaxed from parallel spins. With the full k-points, and relaxed only where that promised a gain, the best other state lies 0.1 meV per Pu higher. In the rougher runs, an opposed order at +0.2 meV per Pu has a gap in r²SCAN+U that is 0.05 eV wider than parallel spins'.", "The electrons with a U may settle in several states, and this is the lowest that a search found in this cell. The orbitals with a U have less symmetry than the starting structure, and the atoms were free to follow. A run that starts from free atoms' orbitals, with high parallel spins, ends instead in another insulating state. Before DFT's relaxation, which may have begun from a structure that a learned potential had relaxed, that lies 11 meV per atom above the lowest state that a search of the orbitals finds."]}}